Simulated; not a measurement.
{"formula": "YbNiAl", "space_group": "P-62m", "property": "plasma frequency and Fermi velocity", "method": {"name": "r²SCAN", "program": "The DFT code and BoltzTraP2 26.3.1", "known_error": "In our tests on 28 metals, its plasma frequencies missed the measured ones by 13% in the median and were mostly too high, most of all in the magnets Fe and FeSn, at 1.7 and 2.6 times the measured."}, "notes": ["BoltzTraP2 interpolated the bands from 680 irreducible k-points. The sums over the Fermi surface are at 300 K, without spin–orbit coupling. The plasma frequency is Drude's, unscreened. All electrons are taken to have one mean free path λ, which isn't calculated. Correlations that make electrons heavier are left out.", "The remaining notes are on the crystal's structure and ground state.", "r²SCAN binds trivalent Yb too weakly, by about 0.6 eV for each Yb atom beyond its usual error, and divalent YbCl₂ by 0.4, in our tests against measurement. It also puts Yb's filled 4f levels too high, which narrows the gap of a compound of divalent Yb or closes it."], "caution": "The crystal's structure or ground state is in some doubt; see the notes after the results.", "structure": {"cell": {"a": 6.842, "c": 3.886}, "sites": [["Yb", "3f", 0.4173, 0, 0], ["Ni", "1a", 0, 0, 0], ["Ni", "2d", "1/3", "2/3", 0.5], ["Al", "3g", 0.7629, 0, 0.5]], "relaxed_in": "r²SCAN", "starting_structure": "a calculated one from the Materials Project"}, "values": {"plasma_frequency_eV": 3.08, "rms_fermi_velocity_1e5_m_per_s": 2.32, "resistivity_times_mean_free_path_1e-16_ohm_m2": 14.7, "lowest_plasma_frequency_eV": 2.59, "highest_plasma_frequency_eV": 3.86, "resistivity_times_mean_free_path_along_best_axis_1e-16_ohm_m2": 9.2, "resistivity_times_mean_free_path_along_worst_axis_1e-16_ohm_m2": 21.0}, "ground_state": {"method": "r²SCAN", "program": "dft", "energy_above_hull_meV_per_atom": 33, "magnetic_order": "none"}, "notes_on_the_results": {"notes": ["The plasma frequency is 2.59 eV in the ab plane and 3.86 along c, with a root mean square of 3.08. On their own k-mesh, these sums have 1.17 states per eV and atom at the Fermi level.", "The resistivity times λ is 21.0 × 10⁻¹⁶ Ω m² in the ab plane and 9.20 along c, with a harmonic mean of 14.7.", "The remaining notes are on the crystal's structure and ground state.", "Another structure of this formula, one built by analogy with a form of YbNiGa, in space group Pnma, lies 31 meV per atom below the crystal.", "Spin–orbit coupling takes the ground state's density of states at the Fermi level from 1.10 to 1.69 per eV per atom. So large a change may come from a sharp peak, and is then unreliable."]}, "run_times": {"this_property": ["r²SCAN single point with band energies, 2 runs (9 atoms, 360 k-points): 71 s (bands at 56 k-points) and 85 s (bands at 126 k-points) on 4 vCPUs (AMD EPYC).", "r²SCAN single point with band energies, 5 runs (9 atoms, 360 k-points): from 27 s (bands at 320 k-points) to 54 s (bands at 680 k-points) on 16 vCPUs (AMD EPYC), summing to 2.9 min.", "BoltzTraP2, band interpolation and Boltzmann transport, 4 runs (9 atoms, 25 bands): from 9 s (56 irreducible k-points) to 16 s (680 irreducible k-points) on 4 vCPUs, summing to 46 s.", "Together these used 60 vCPU-minutes."]}}